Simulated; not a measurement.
{"formula": "RhPt6Cu", "space_group": "C2/m", "property": "electric field gradients and quadrupole couplings", "method": {"name": "r²SCAN", "program": "dft", "known_error": "These runs use the DFT code's usual PAW data, as the ground state did."}, "notes": ["The gradients are for atoms at rest. Vzz is the tensor's principal value of largest size. A coupling is the size of eQVzz/h, for the isotope's tabulated quadrupole moment Q (Stone, IAEA, INDC(NDS)-0833, 2021). A site's number counts its element's sites in the structure's order.", "Spin–orbit coupling is left out, which can move the gradients at and beside Pt. In our tests it moved some heavy elements' by next to nothing, and Bi's in Bi₂Se₃ by over half.", "The gradients are those of the magnetic state, whose order, uneven filling of the orbitals or slight distortion can give a site a gradient or an asymmetry that the structure's symmetry forbids. Where it makes a site's atoms differ, the largest is given. An NQR line leaves out the hyperfine field of that order, which would split it.", "The remaining notes are on the crystal's structure and ground state.", "The magnetic orders were compared without spin–orbit coupling, which is strong on Rh, and can change which is lowest.", "r²SCAN can give a metal moments that are too large, or that the real one lacks, and can choose the wrong order."], "caution": "Some of these results are doubtful; see the notes after them.", "values": {"sites": {"Rh": {"Vzz_1e21_V_per_m2": 0.94, "asymmetry": 1.0}, "Pt1": {"Vzz_1e21_V_per_m2": 1.9, "asymmetry": 0.94, "Vzz_axis": "along its bonds to Pt and Rh"}, "Pt2": {"Vzz_1e21_V_per_m2": 1.69, "asymmetry": 0.79, "Vzz_axis": "along its bonds to Pt and Rh"}, "Pt3": {"Vzz_1e21_V_per_m2": -1.86, "asymmetry": 0.3, "Vzz_axis": "at 58° to its shortest bond (to Pt)"}, "Cu": {"Vzz_1e21_V_per_m2": 0.4, "asymmetry": 0.88, "isotope": "63Cu", "quadrupole_coupling_size_MHz": 2.15, "highest_NQR_line_MHz": 1.21}}}, "structure": {"cell": {"a": 8.712, "b": 3.889, "c": 7.772, "beta": 116.6}, "sites": [["Rh", "2a", 0, 0, 0], ["Pt", "4i", 0.2479, 0, 0.8709], ["Pt", "4i", 0.2501, 0, 0.378], ["Pt", "4i", 0.4993, 0, 0.2521], ["Cu", "2c", 0, 0, 0.5]], "relaxed_in": "r²SCAN", "starting_structure": "a calculated one from the Alexandria database"}, "ground_state": {"method": "r²SCAN", "program": "dft", "energy_above_hull_meV_per_atom": 28, "magnetic_order": "ferromagnetic"}, "notes_on_the_results": {"notes": ["By Löwdin's projections in the DFT code, Pt1's d orbitals hold 8.93 electrons, and dxy + dx²−y² − (dxz + dyz)/2 − dz² is +0.04, with z along the axis of Vzz; Pt2's d orbitals hold 8.97 electrons, and dxy + dx²−y² − (dxz + dyz)/2 − dz² is +0.06, with z along the axis of Vzz; Pt3's d orbitals hold 8.96 electrons, and dxy + dx²−y² − (dxz + dyz)/2 − dz² is +0.05, with z along the axis of Vzz. These counts move charge from anions to cations, so they compare only between sites with like neighbours, and to about 0.03 electron. A positive imbalance makes Vzz more positive, but uneven p orbitals, which aren't counted, often outweigh it.", "The gradient at Pt1, Pt2 and Pt3 is what is left of large parts that cancel.", "At Rh and Cu, a coarser mesh of k-points may change the gradient by up to a quarter, or by 0.04 × 10²¹ V/m² where it is small.", "We haven't compared a gradient at Pt1, Pt2 and Pt3 with measurement, so the known error doesn't cover it.", "Where the asymmetry is near 1, Vzz's sign and axis say little."]}, "run_times": {"this_property": ["r²SCAN single point with electric field gradients (8 atoms, 3,630 k-points, spin-polarised): 3.0 min on 16 vCPUs (Intel Xeon).", "r²SCAN single point with electric field gradients on a coarser k-mesh as a check (8 atoms, 1,728 k-points, spin-polarised): 76 s on 16 vCPUs (Intel Xeon).", "r²SCAN single point (8 atoms, 810 k-points, spin-polarised): 2.1 min on 16 vCPUs (Intel Xeon).", "Together these used 1.7 vCPU-hours."]}}